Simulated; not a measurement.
{"formula": "Tb2Cr2C3", "space_group": "C2/m", "property": "magnetic moments under pressure", "method": {"name": "r²SCAN, from cells of slightly less and more volume with the shape and atoms relaxed, at 0 K", "program": "our DFT code", "known_error": "In our tests of r²SCAN on three strongly magnetic metals, the net moment's fall with pressure was within 12% of the measured one in two of them, but three times too small in YFe₂, and in 29 crystals whose d ln m/d ln V was 1 or more, another meta-GGA found no magnetic order in half, and typically differed by a factor of two in the rest; none of those tests used our PAW files with 4f in the core."}, "notes": ["The remaining notes are on the crystal's structure and ground state.", "Tb is calculated as trivalent, with its 4f electrons held in the core, so their moment and levels are left out. Its PAW file is pslibrary's, regenerated with an added f projector that was set by agreement with VASP.", "r²SCAN can give a metal moments that are too large, or that the real one lacks, and can choose the wrong order."], "structure": {"cell": {"a": 10.386, "b": 3.405, "c": 5.572, "beta": 105.56}, "sites": [["Tb", "4i", 0.3951, 0, 0.6824], ["Cr", "4i", 0.1567, 0, 0.8916], ["C", "2a", 0, 0, 0], ["C", "4i", 0.2881, 0, 0.2266]], "relaxed_in": "r²SCAN", "starting_structure": "a calculated one from the Materials Project"}, "values": {"log_moment_slope_with_log_volume": 4.91, "hydrostatic_bulk_modulus_GPa": 154}, "ground_state": {"method": "r²SCAN", "program": "our DFT code", "energy_above_hull_meV_per_atom": 0, "magnetic_order_without_4f_moments": "antiferromagnetic"}, "notes_on_the_results": {"notes": ["With 2% less and more volume (steps of 0.02 in ln V), and the shape and atoms relaxed, in the same magnetic order, the pressure changes by +3.23 and −2.95 GPa, which is a bulk modulus of 154 GPa. Each 1% of volume changes a by 0.35%, b by 0.37% and c by 0.29%, and the angles too.", "The integral of the spin density's size, which is 0.34 μB per atom, changes by −9.67% when squeezed and by +9.95% when stretched, so d ln m/d ln V is 4.91."]}, "run_times": {"this_property": ["Our DFT code, r²SCAN relaxation in a fixed cell, 7 runs (14 atoms, 486 k-points, spin-polarised): from 32 s (2 steps) to 58 s (5 steps) on 16 vCPUs (AMD EPYC), summing to 5.1 min."]}}